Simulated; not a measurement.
{"formula": "Ba3CaMg", "space_group": "Pm-3m", "property": "orbital make-up of the electronic states", "method": {"name": "r²SCAN, with Löwdin's projections of the states", "program": "our DFT code", "known_error": "In our tests on 61 crystals, our DFT code and VASP agreed within 0.05 eV on a centre and 1 point on a share nine times in ten, but another choice of orbitals often changes a share by 10 to 60% of itself, and typically moves a centre by 0.1 eV, or by 0.3 for an early metal's d and 0.7 for a metal's p."}, "notes": ["Our DFT code projects the states on free atoms' orbitals, made orthogonal by Löwdin's method, and our own script averages over energy, so counts and shares are approximate."], "caution": "Some of these results are doubtful; see the notes after them.", "values": {"filled_shells": null, "shares_at_the_fermi_level_percent": null}, "structure": {"cell": {"a": 9.195}, "sites": [["Ba", "1a", 0, 0, 0], ["Ba", "8g", 0.2716, 0.2716, 0.2716], ["Ca", "3d", 0.5, 0, 0], ["Mg", "3c", 0, 0.5, 0.5]], "relaxed_in": "r²SCAN", "starting_structure": "a calculated one from the Alexandria database"}, "ground_state": {"method": "r²SCAN", "program": "our DFT code", "energy_above_hull_meV_per_atom": 75, "magnetic_order": "ferromagnetic"}, "notes_on_the_results": {"notes": ["A run for this analysis departs from the ground state's: a moment differs by 0.41 μB. So one of the two isn't converged, or they are in different states. For that reason its figures, which follow, don't count as the crystal's values. Filled states per atom, of the shells that this analysis covers, with their centre, and in brackets their mean energies around the 10% and the 90% mark: Ba 5p, 6.0 electrons at −14.52 eV (−14.70 to −14.37). Energies are from the Fermi level, and states are counted down to −17 eV. A shell may have gaps between its marks, and a little weight in a distant band can pull either one far out.", "A run for this analysis departs from the ground state's: a moment differs by 0.41 μB. So one of the two isn't converged, or they are in different states. For that reason its figures, which follow, don't count as the crystal's values. States at the Fermi level, per eV and per atom of each element: Ba 5d 1.085 and Ca 3d 0.486. So the states there are 67% Ba 5d, 10% Ca 3d and 23% in other orbitals. The d shells of Ba and Ca are wide enough to take in part of their neighbours' states, so their shares can be too high. All the states, of both spins, per eV and atom: 0.967 at the Fermi level. Below it they average 1.647 over 0.3 eV and 0.838 over 1.5 eV, and above it 1.144 and 1.450. Within 1.5 eV of the Fermi level, and averaged over about 0.1 eV, that density is highest (1.97) at +0.80 eV, and stays above half of that from +0.03 to +1.38 eV. It is lowest (0.16) at −1.25 eV.", "The remaining notes are on the crystal's structure and ground state.", "DFT often gives a metal weak moments that the real one lacks, so this one's may not be real."]}, "run_times": {"this_property": ["Our DFT code, r²SCAN single point with density of states, 8 runs (15 atoms, 7×7×7 k-mesh for the density of states, spin-polarised): from 2.7 min (4×4×4 k-mesh) to 6.6 min (6×6×6 k-mesh) on 16 vCPUs (Intel Xeon), summing to 33 min.", "Of these, the runs added for the analysis of the shells (methods run: r²SCAN) used 3.9 vCPU-hours.", "Of these, the runs added for the analysis of the Fermi level (methods run: r²SCAN) used 4.8 vCPU-hours.", "A calculation may also rest on runs that weren't added for it."]}}